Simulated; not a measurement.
{"formula": "MgAg3Ga2", "space_group": "Cmmm", "property": "relaxed structure and formation energy", "method": {"name": "r²SCAN", "program": "dft", "known_error": "On alloys and other crystals with few anions or none in our tests, it missed measured formation enthalpies by 0.05 eV per atom and volumes by 1.5% on average. Its competing phases and elements may have used any of our builds. Put on one zero, their energies agreed within 0.13 meV per atom in nine of ten, but about one magnetic run in fifty ended in another state."}, "notes": ["A learned potential took the relaxation's first steps, and DFT finished it. No distortion of lower symmetry was looked for, except any that an order of spins or orbitals brings, so the crystal may be unstable against one.", "The hull is built from a list of measured and predicted phases of these elements, in the same method. Most of those were relaxed by a learned potential and then loosely by DFT, which in a few left the potential's cell as it was.", "In our tests the cohesive energies of 22 transition metals missed by 0.4 eV per atom on average, and a compound carries its elements' errors in proportion.", "The states at the Fermi level are averaged over about 0.1 eV.", "A label such as Ag1 counts that element's sites, in the structure's order.", "The formation energy is relative to hcp Mg, fcc Ag and α-Ga.", "Our list of phases has no other structure of this formula, so none was compared."], "values": {"formation_energy_eV_per_atom": -0.045, "energy_above_hull_meV_per_atom": 43, "cohesive_energy_eV_per_atom": 2.71, "band_gap_eV": 0.0, "states_at_fermi_level_per_eV_per_atom": 0.3, "unenhanced_sommerfeld_coefficient_mJ_per_K2_per_mol_of_atoms": 0.71, "density_g_per_cm3": 7.85, "volume_Å3_per_atom": 17.18, "magnetic_order": "none", "dimensions_of_bonding": 3, "is_polar": false, "nearest_neighbours_Å": {"Ga–Ga": 2.78, "Ag–Ga": 2.86, "Ag–Ag": 2.88, "Mg–Ag": 2.89}, "neighbours": {"Mg": "8 Ag (4 at 2.89 and 4 at 2.90 Å) and 4 Ga at 2.94 Å [cuboctahedron]", "Ag1": "4 Ag at 2.88 Å, 4 Mg at 2.89 Å and 4 Ga at 2.96 Å [cuboctahedron]", "Ag2": "6 Ga (2 at 2.86 and 4 at 2.90 Å), 4 Ag (2 at 2.88 and 2 at 2.90 Å) and 2 Mg at 2.90 Å [cuboctahedron]", "Ga": "2 Ga at 2.78 Å, 8 Ag (2 at 2.86, 4 at 2.90 and 2 at 2.96 Å) and 2 Mg at 2.94 Å [cuboctahedron]"}, "lowest_mixture_of_other_formulas": [{"formula": "Mg2Ag6Ga", "space_group": "P4_2/mnm", "share_of_atoms": 0.356, "formation_energy_eV_per_atom": -0.114, "structure_is_from": "Alexandria"}, {"formula": "Ag7Ga2", "space_group": "P-62m", "share_of_atoms": 0.338, "formation_energy_eV_per_atom": -0.014, "structure_is_by_analogy": true}, {"formula": "Mg2Ga5", "space_group": "I4/mmm", "share_of_atoms": 0.306, "formation_energy_eV_per_atom": -0.137, "structure_is_from": "the Materials Project"}], "energy_above_that_mixture_meV_per_atom": 43}, "structure": {"cell": {"a": 4.065, "b": 12.302, "c": 4.123}, "sites": [["Mg", "2a", 0, 0, 0], ["Ag", "2c", 0.5, 0, 0.5], ["Ag", "4j", 0, 0.1658, 0.5], ["Ga", "4i", 0, 0.3272, 0]], "relaxed_in": "r²SCAN", "before_relaxation": {"source": "a calculated one from the Alexandria database", "space_group": "Cmmm", "cell": {"a": 4.194, "b": 12.359, "c": 4.112}, "sites": [["Mg", "2a", 0, 0, 0], ["Ag", "2c", 0.5, 0, 0.5], ["Ag", "4j", 0, 0.1658, 0.5], ["Ga", "4i", 0, 0.3281, 0]]}}, "notes_on_the_results": {"notes": ["The relaxed crystal is itself among the listed phases, one from Alexandria.", "No lower state came from starting with parallel spins."]}, "run_times": {"relaxation_and_ground_state": ["The learned potential PET-MAD, first guess at the structure, which DFT may not use (6 atoms): 12 s on 4 vCPUs (AMD EPYC).", "r²SCAN single point, 5 runs (6 atoms): from 8 s (288 k-points, light settings) to 19 s (864 k-points) on 4 vCPUs (AMD EPYC), summing to 61 s.", "r²SCAN relaxation (6 atoms, 324 k-points, 6 steps): 22 s on 4 vCPUs (AMD EPYC).", "r²SCAN single point with band energies (6 atoms, 480 k-points, bands at 358 k-points): 8 s on 16 vCPUs (AMD EPYC).", "Together these used 8.5 vCPU-minutes."]}}